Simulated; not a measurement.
{"formula": "C10H17N5O5", "space_group": "P2_1", "property": "spin–orbit splittings at the band edges", "method": {"name": "r²SCAN with spin–orbit coupling", "program": "dft", "known_error": "In our tests on 11 semiconductors with no atom heavier than tellurium, r²SCAN's split-off energies were typically 5% under the measured ones (in Carrier and Wei, arXiv:cond-mat/0403409), while its gaps are usually too narrow, and its spin splittings have had only one test against measurement (Sakano et al., arXiv:1205.3005)."}, "notes": ["The bands, and so the gap, were made self-consistent with spin–orbit coupling, with no atom moved.", "Coordinates of k are in the reciprocal axes of the conventional cell.", "The remaining notes are on the crystal's structure and ground state.", "In a crystal of molecules, the gap in r²SCAN+rVV10 was typically 35 to 45% narrower than by G₀W₀ in our tests."], "caution": "The crystal's structure or ground state is in some doubt; see the notes after the results.", "values": {"r²SCAN_gap_without_the_coupling_eV": 4.3, "r²SCAN_gap_with_the_coupling_eV": 4.3, "valence_top_at": "near k = (0, 0.48, 0)", "conduction_bottom_at": "zone-boundary point k = (0, 0, 0.5)", "valence_spin_splitting_meV": 0, "conduction_spin_splitting_meV": 0, "conduction_spin_splitting_coefficient_α_eV_Å": "under 0.05"}, "structure": {"cell": {"a": 11.582, "b": 4.672, "c": 12.179, "beta": 106.36}, "sites": [["C", "2a", 0.0097, 0, 0.1182], ["C", "2a", 0.0487, 0.6452, 0.2412], ["C", "2a", 0.1295, 0.9307, 0.1449], ["C", "2a", 0.2278, 0.0636, 0.1052], ["C", "2a", 0.2944, 0.3451, 0.4823], ["C", "2a", 0.3007, 0.8836, 0.7865], ["C", "2a", 0.3421, 0.0904, 0.206], ["C", "2a", 0.3472, 0.1672, 0.4044], ["C", "2a", 0.3752, 0.6989, 0.8851], ["C", "2a", 0.4429, 0.2356, 0.1695], ["H", "2a", 0.0329, 0.4806, 0.2978], ["H", "2a", 0.0419, 0.6617, 0.9378], ["H", "2a", 0.014, 0.9602, 0.5157], ["H", "2a", 0.1273, 0.2906, 0.8197], ["H", "2a", 0.1235, 0.7997, 0.5985], ["H", "2a", 0.1996, 0.2749, 0.0688], ["H", "2a", 0.2033, 0.2702, 0.4763], ["H", "2a", 0.2494, 0.9359, 0.0382], ["H", "2a", 0.264, 0.4388, 0.273], ["H", "2a", 0.2907, 0.5703, 0.4583], ["H", "2a", 0.3448, 0.4787, 0.6502], ["H", "2a", 0.3189, 0.5289, 0.9035], ["H", "2a", 0.3552, 0.1178, 0.6337], ["H", "2a", 0.3699, 0.8762, 0.238], ["H", "2a", 0.4063, 0.8356, 0.9601], ["H", "2a", 0.4588, 0.34, 0.6038], ["H", "2a", 0.4823, 0.3497, 0.8515], ["O", "2a", 0.0386, 0.7795, 0.5573], ["O", "2a", 0.2574, 0.1091, 0.8119], ["O", "2a", 0.2888, 0.7974, 0.6846], ["O", "2a", 0.4111, 0.9562, 0.4423], ["O", "2a", 0.4491, 0.4998, 0.1661], ["N", "2a", 0.0397, 0.3159, 0.8198], ["N", "2a", 0.1527, 0.7082, 0.2223], ["N", "2a", 0.3161, 0.2551, 0.2965], ["N", "2a", 0.3692, 0.3158, 0.6019], ["N", "2a", 0.476, 0.5664, 0.8573]], "relaxed_in": "r²SCAN+rVV10", "starting_structure": "a measured one from the Crystallography Open Database"}, "ground_state": {"method": "r²SCAN+rVV10", "program": "dft", "energy_above_hull_meV_per_atom": 135, "magnetic_order": "none"}, "notes_on_the_results": {"notes": ["Without the coupling, the conduction edge at the zone-boundary point k = (0, 0, 0.5) has three levels within 248 meV. With it, the second pair of levels there lies 93 meV higher than the first, and the third 248 meV higher. The closest fit to one threefold level has a split-off energy of under 1 meV. That doesn't count as a value, since unrelated levels can fit so small an energy by chance.", "Without the coupling, the valence edge isn't a threefold level that lies clear of the other bands, so it gets no split-off energy.", "Spins at the valence edge: the band's two branches lie within 1 meV of each other. The edge lies 0.028 Å⁻¹ from the zone-boundary point k = (0, 0.5, 0), where time reversal makes them meet, and 3.0 meV higher than the band there. That is more than the splitting, so the edge has been moved by something else, and no linear coefficient describes it.", "Spins at the conduction edge: the band's two branches lie within 1 meV of each other. Near the zone-boundary point k = (0, 0, 0.5) they have no splitting that is linear in k, or one with a coefficient under 0.05 eV Å.", "The remaining notes are on the crystal's structure and ground state.", "The crystal's relaxation moved far from the starting structure."]}, "run_times": {"this_property": ["r²SCAN single point, 2 runs (74 atoms): 14 s (16 k-points) and 28 s (60 k-points) on 16 vCPUs (Intel Xeon).", "r²SCAN single point with band energies, 6 runs (74 atoms, 16 k-points): from 9 s (bands at 10 k-points) to 72 s (bands at 50 k-points) on 16 vCPUs, summing to 3.8 min.", "r²SCAN+SOC single point with band energies (74 atoms, 16 k-points, with a search for the band edges over many further k-points): 5.8 min on 16 vCPUs (Intel Xeon).", "Together these used 2.7 vCPU-hours."]}}